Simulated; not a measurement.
{"step": "CH3CHCH2* → CH2CHCH2* + H*", "face": "δ-Ni₂Si(100)", "about": "Part of a network of reactions for the thermal atomic layer deposition of Ni2Si on itself. The slab was cut from the crystal at rev-vdW-DF2's lattice (a = 5.016, b = 3.715, c = 7.040 Å), and is 6.9 Å thick, with its lowest 44% of atoms held and Ni outermost. In rev-vdW-DF2 it had the lowest surface energy, by only 1 to 3%, of 57 endings of 9 low-index faces that aren't polar, each in its smallest cell, at chemical potentials midway between those of the film's equilibria with its two neighbouring solids. In rev-vdW-DF2's tests of this slab with Cl, CO and an adatom, a finer k-mesh than the energies' moved an energy of adsorption by up to 0.007 eV (0.5%), a wider cell (where the site was the same) by 0.009 eV (0.7%), and more held layers by 0.07 eV (5.0%), where the percentages are of those energies' mean size. The film is taken to be this form of the crystal, though it may grow in another, or be amorphous.", "method": "Plane-wave PAW DFT in our DFT code. rev-vdW-DF2 made the structures and vibrations, from starts that learned potentials proposed, and r²SCAN+rVV10, optB88-vdW and RPBE are single points on those structures. optB88-vdW is close kin to rev-vdW-DF2, so their agreement shows little, and RPBE has no dispersion, so it binds large fragments too weakly. A star marks what is adsorbed. Each fragment is alone in its cell on a clean face, where a film that grows is crowded and rough. Energies are electronic, with no zero-point energy unless they say so. The slab is Ni48Si24, with its lowest 32 atoms held, in a cell of 1.05 nm² by 22.5 Å, with a dipole correction. Its k-mesh is 2×2 shifted for structures and 3×3 for energies, which are extrapolated from a Gaussian smearing of 0.2 eV. Each energy had a search for lower electronic states. rev-vdW-DF2's also tested for a magnet, and the other methods have spin only where it found one. Wavenumbers are with the slab held still, so by the reduced mass the stretch of a bond to one of its atoms is too low, by up to about half where that atom is much the lighter. Reactants and products are each at their lowest found, and apart, from runs that aren't among those timed here. Free molecules and solids were relaxed in rev-vdW-DF2 too, in cells and meshes of their own, and each method has one cutoff for them and the slab. Atoms count as bonded within 1.22 times the sum of their covalent radii plus 0.1 Å, and hollows of different stacking aren't told apart.", "search": "The learned potential PET-MAD began 18 scans and 40 guesses with the bonds half made, and refined the lowest, which it also tried at 24 other places. Another learned potential climbed from 32 copies of the lowest tops. DFT tried 3 of the lowest paths, and a lower one may exist. Moves between sites and conformers are taken to be faster than the step. One calculator jumped between all these structures, which is the likely cause of any warning on its trajectory's energy.", "known_errors": ["Against 15 barriers of small molecules on Ru, Rh, Ir and NiAl, derived from measurements (three are those of functionals that match molecular beams, one of them RPBE), the mean absolute error was 0.41 eV (46% of the mean size) in rev-vdW-DF2, 0.50 (55%) in r²SCAN+rVV10, 0.35 (39%) in optB88-vdW and 0.16 (18%) in RPBE. On average rev-vdW-DF2 put the 7 from the gas 0.56 eV (77%) too low, the 5 splittings on the surface 0.29 eV (31%) too low and the 3 recombinations 0.28 eV (22%) too high. In rev-vdW-DF2, 29 differences between them of over 0.2 eV (0.87 on average) were 58% off, and 86% had the right sign. So rev-vdW-DF2 missed our pass mark (0.2 eV and 25%, with differences under 50% off and 85% right in sign). RPBE met it. Trends between faces are barely tested. No measured case had a halogen, a precursor or a large ligand, or was on Mo or a silicide.", "A random 162 steps were searched again on PET-MAD alone, about three times as hard and from another seed. In rev-vdW-DF2 its top was over 0.1 eV lower (about 14% of a typical barrier) in 24, and that much higher in 11. Only 10 of the lower ones were converged saddles that lead to the products, and those were at most 0.5 eV lower.", "As a test of the program alone, VASP made r²SCAN+rVV10 single points on the same structures for 1099 steps of smaller fragments without spin. Its barriers differed from our DFT code's by a mean 0.004 eV (0.6% of their mean size), and by at most 0.03."], "outcome": "The top is a saddle that was converged on DFT's forces, with a negative curvature along its mode. DFT relaxations from its two sides gave the structures before and after it. Those could stop at 0.05 eV/Å, so either may be a shelf and no true minimum.", "top_above_the_reactants_eV": {"rev-vdW-DF2": 0.67, "r²SCAN+rVV10": 0.64, "optB88-vdW": 0.78, "RPBE": 0.82, "range": "0.18 eV, 25% of their mean size (0.14 eV without RPBE)"}, "top_above_the_free_molecule_eV": {"rev-vdW-DF2": -0.71, "r²SCAN+rVV10": -0.91, "optB88-vdW": -0.59, "RPBE": 0.2, "range": "1.11 eV, 184% of their mean size (0.32 eV without RPBE)", "signs": "differ, but only by RPBE's"}, "reaction_energy_eV": {"rev-vdW-DF2": 0.22, "r²SCAN+rVV10": 0.21, "optB88-vdW": 0.3, "RPBE": 0.34, "range": "0.13 eV, 49% of their mean size (0.09 eV without RPBE)", "signs": "agree"}, "rates": {"about": "By transition-state theory, at kT/h over the highest in free energy of the top and the two sides, with no tunnelling, diffusion or count of equivalent paths. Where two fragments meet, a constant is per site, and is to be multiplied by both coverages. The adsorbate's atoms vibrate harmonically on a rigid slab, with imaginary modes and those under 50 cm⁻¹ raised to that, which understates the entropy of what is loosely bound.", "°C": [200, 300, 400], "forward": {"rev-vdW-DF2_zero_point_change_to_the_top_eV": -0.16, "rev-vdW-DF2_prefactor_over_the_top_at_300_°C_per_s": "1.7e+12", "log10_rate_constant_per_s": {"rev-vdW-DF2": [6.7, 7.7, 8.4], "r²SCAN+rVV10": [7.0, 8.0, 8.7], "optB88-vdW": [5.6, 6.8, 7.6], "RPBE": [5.2, 6.5, 7.4], "range": [1.8, 1.5, 1.3], "range_without_RPBE": [1.4, 1.2, 1.1]}}, "backward": {"rev-vdW-DF2_zero_point_change_to_the_top_eV": -0.01, "rev-vdW-DF2_prefactor_over_the_top_at_300_°C_per_s": "4.8e+12", "log10_rate_constant_per_s": {"rev-vdW-DF2": [8.0, 8.8, 9.4], "r²SCAN+rVV10": [8.2, 9.0, 9.6], "optB88-vdW": [7.7, 8.6, 9.2], "RPBE": [7.7, 8.6, 9.2], "range": [0.5, 0.4, 0.4], "range_without_RPBE": [0.5, 0.4, 0.4]}}, "from_the_gas": {"about": "Of an ideal gas that is trapped at every collision, and then either leaves or takes this step, on 15 sites a nm².", "collisions_per_site_and_s_at_10_Pa": [12000.0, 11000.0, 10000.0], "log10_chance_per_collision": {"rev-vdW-DF2": [0.0, 0.0, 0.0], "r²SCAN+rVV10": [0.0, 0.0, 0.0], "optB88-vdW": [0.0, 0.0, -0.1], "RPBE": [-5.9, -5.6, -5.4], "range": [5.9, 5.6, 5.4], "range_without_RPBE": [0.0, 0.0, 0.1]}}}, "in_rev-vdW-DF2": {"apart": {"CH3CHCH2*": "C to 1 Ni (×2)", "CH2CHCH2*": "C to 1 Ni (×3)", "H*": "H to 2 Ni"}, "along_the_path": {"before": {"eV_against_the_top_on_the_structures_mesh": -0.67, "parting_C6–H8_Å": 1.1, "bonded": "C to 1 Ni (×2)"}, "top": {"eV_against_the_top_on_the_structures_mesh": 0.0, "parting_C6–H8_Å": 1.58, "bonded": "C to 1 Ni (×3); H to 1 Ni"}, "after": {"eV_against_the_top_on_the_structures_mesh": -0.33, "parting_C6–H8_Å": 2.53, "bonded": "C to 1 Ni (×3); H to 2 Ni"}}, "at_the_top": {"bonds_to_the_slab_Å": {"C1–Ni(s)": [2.04], "C4–Ni(s)": [2.27], "C6–Ni(s)": [2.12], "H8–Ni(s)": [1.55]}, "own_bonds_Å": {"C1–H2": 1.09, "C1–H3": 1.09, "C1–C4": 1.4, "C4–H5": 1.09, "C4–C6": 1.47, "C6–H7": 1.1, "C6–H9": 1.1}, "bader_charge_e": -0.19, "bader_charges_e": {"C1": -0.14, "H2": 0.04, "H3": 0.03, "C4": -0.07, "H5": 0.04, "C6": -0.14, "H7": 0.03, "H8": -0.05, "H9": 0.05}, "work_function_eV": {"clean": 4.95, "with_it": 4.44}, "d_band_centre_of_the_bonded_atoms_when_clean_eV": -1.33, "largest_move_of_a_slab_atom_Å": 0.43, "wavenumbers_cm-1": "887i 85 101 130 265 355 395 430 532 685 728 855 892 930 972 1086 1181 1223 1356 1411 1469 1695 2972 3021 3030 3053 3107", "structure_Å": "C1 0.00 0.00 2.10; H2 -1.04 0.16 2.40; H3 0.71 0.79 2.38; C4 0.46 -1.31 1.92; H5 -0.27 -2.12 1.89; C6 1.86 -1.74 2.03; H7 2.48 -1.03 2.60; H8 2.95 -1.37 0.94; H9 1.99 -2.75 2.44; Ni(s) -0.22 -0.18 0.08; Ni(s) 2.26 -2.47 0.08"}}, "notes": ["No barrier was sought between the gas and its adsorbed state."], "run_times": ["a search for a fragment's poses with the learned potential PET-MAD (81 atoms): 668 s on 16 vCPUs (AMD EPYC).", "a search for a step's saddles with the learned potential PET-MAD (81 atoms): 351 s on 16 vCPUs (AMD EPYC).", "rev-vdW-DF2 search for a saddle and its ends in our DFT code, with the learned potential PET-MAD choosing the steps (81 atoms): 604 s on 16 vCPUs (AMD EPYC).", "rev-vdW-DF2 relaxation of a slab in our DFT code (72 atoms): 23 s on 16 vCPUs (AMD EPYC).", "rev-vdW-DF2 single point on a slab in our DFT code, with a search for lower electronic states, 3 runs (72 to 81 atoms): 21 to 211 s each on 16 vCPUs (AMD EPYC).", "r²SCAN+rVV10 single point on a slab in our DFT code, with a search for lower electronic states, 2 runs (72 to 81 atoms): 89 to 272 s each on 16 vCPUs (AMD EPYC, Intel Xeon).", "optB88-vdW single point on a slab in our DFT code, with a search for lower electronic states, 2 runs (72 to 81 atoms): 32 to 37 s each on 16 vCPUs (AMD EPYC).", "RPBE single point on a slab in our DFT code, with a search for lower electronic states, 2 runs (72 to 81 atoms): 26 to 85 s each on 16 vCPUs (AMD EPYC, Intel Xeon).", "searches for saddles and their ends with a learned potential, and not DFT (81 atoms): 28 s on one shared H100.", "rev-vdW-DF2 force constants of an adsorbate by finite differences in our DFT code, 2 runs (81 atoms): 296 to 418 s each on 16 vCPUs (AMD EPYC)."]}